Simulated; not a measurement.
{"formula": "Sr2CdO2I2", "space_group": "P2_1/c", "property": "Bader charges", "method": {"name": "r²SCAN+rVV10, with Bader's analysis of the density", "program": "our DFT code", "known_error": "In our tests on over 100 crystals, our DFT code's and VASP's mean charges of an element differed by 0.01 e in the median, and by about 0.3 e at most, in perchlorates, where our DFT code's match a calculation with all the electrons."}, "notes": ["A Bader charge is not an oxidation state: in a salt it's usually smaller, and in an alloy it also counts how the atoms share the space.", "Our own script averages the atoms' charges, and gives any maximum of the density on a bond between two like atoms of a non-metal or metalloid to those atoms.", "The values leave out spin–orbit coupling.", "The remaining notes are on the crystal's structure and ground state.", "The gap in r²SCAN+rVV10 is typically 20 to 30% too narrow, by our tests."], "structure": {"cell": {"a": 6.514, "b": 7.352, "c": 8.052, "beta": 114.65}, "sites": [["Sr", "4e", 0.387, 0.1378, 0.7913], ["Cd", "2a", 0, 0, 0], ["O", "4e", 0.3241, 0.1042, 0.0711], ["I", "4e", 0.1917, 0.6273, 0.904]], "relaxed_in": "r²SCAN+rVV10", "starting_structure": "a calculated one, made by putting other elements into a structure from the Materials Project or the Crystallography Open Database and relaxing it with the learned potential PET-OMat"}, "values": {"mean_charges_e": {"Sr": 1.58, "Cd": 1.03, "O": -1.38, "I": -0.72}, "mean_basin_volumes_Å3": {"Sr": 18.6, "Cd": 17.8, "O": 17.0, "I": 43.1}}, "ground_state": {"method": "r²SCAN+rVV10", "program": "our DFT code", "energy_above_hull_meV_per_atom": 38, "magnetic_order": "none"}, "notes_on_the_results": {"notes": ["The remaining notes are on the crystal's structure and ground state.", "The crystal lies 38 meV per atom above another structure of this formula, one built by analogy with a form of Sr₂HgO₂I₂, in space group C2/m."]}, "run_times": {"this_property": ["Our DFT code, r²SCAN+rVV10 single point with Bader charges (14 atoms, 120 k-points): 19 s on 16 vCPUs (Intel Xeon)."]}}